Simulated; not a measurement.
{"formula": "NaBiCd2F8", "space_group": "I4/mmm", "property": "relaxed structure and formation energy", "method": {"name": "r²SCAN", "program": "dft", "known_error": "On oxides and halides in our tests, it missed measured formation enthalpies by 0.07 eV per atom and volumes by 1% on average. Its competing phases and elements may have used any of our builds. Put on one zero, their energies agreed within 0.13 meV per atom in nine of ten, but about one magnetic run in fifty ended in another state."}, "notes": ["A learned potential took the relaxation's first steps, and DFT finished it. No distortion of lower symmetry was looked for, except any that an order of spins or orbitals brings, so the crystal may be unstable against one.", "The values with spin–orbit coupling rest on a further run, with no atom moved. All the others leave it out. In our tests on four compounds of Pb, formation energies lay 0.12 eV per atom below measured enthalpies on average without the coupling, and 0.03 below with it.", "The hull is built from a list of measured and predicted phases of these elements, in the same method. Most of those were relaxed by a learned potential and then loosely by DFT, which in a few left the potential's cell as it was.", "Without spin–orbit coupling, which lowers free atoms of Tl, Pb, Bi and Po, the cohesive energy is too high.", "The formation energy is relative to bcc Na, rhombohedral Bi, hcp Cd and F₂ molecules.", "Our list of phases has no other structure of this formula, so none was compared.", "Without spin–orbit coupling, the gap in r²SCAN of a compound of Pb, Bi or Po can be far wider than the real one, as it is in PbTe and Bi₂Te₃.", "With spin–orbit coupling a gap in r²SCAN is usually too narrow, so it needn't be nearer the real one than the gap without."], "structure": {"cell": {"a": 5.447, "c": 10.947}, "sites": [["Na", "2a", 0, 0, 0], ["Bi", "2b", 0, 0, 0.5], ["Cd", "4d", 0, 0.5, 0.25], ["F", "16m", 0.2464, 0.2464, 0.3723]], "relaxed_in": "r²SCAN", "before_relaxation": {"source": "a calculated one, made by putting other elements into a structure from the Materials Project or the Crystallography Open Database and relaxing it with the learned potential PET-OMat", "space_group": "I4/mmm", "cell": {"a": 5.542, "c": 11.098}, "sites": [["Na", "2a", 0, 0, 0], ["Bi", "2b", 0, 0, 0.5], ["Cd", "4d", 0, 0.5, 0.25], ["F", "16m", 0.2447, 0.2447, 0.373]]}}, "values": {"formation_energy_eV_per_atom": -2.625, "energy_above_hull_meV_per_atom": 4, "cohesive_energy_eV_per_atom": 3.67, "band_gap_eV": 4.58, "gap_is_direct": false, "least_direct_gap_eV": 5.05, "density_g_per_cm3": 6.23, "volume_Å3_per_atom": 13.53, "magnetic_order": "none", "formation_energy_with_spin_orbit_eV_per_atom": -2.572, "band_gap_with_spin_orbit_eV": 4.25, "least_direct_gap_with_spin_orbit_eV": 4.71, "dimensions_of_bonding": 3, "is_polar": false, "nearest_neighbours_Å": {"Cd–F": 2.35, "Bi–F": 2.36, "Na–F": 2.4}, "neighbours": {"Na": "8 F at 2.40 Å [NaF₈ cube]", "Bi": "8 F at 2.36 Å [BiF₈ cube]", "Cd": "8 F at 2.35 Å [CdF₈ cube]", "F": "2 Cd at 2.35 Å, 1 Bi at 2.36 Å and 1 Na at 2.40 Å"}, "shortest_distances_of_other_pairs_Å": {"Na–Bi": 3.85, "Cd–Cd": 3.85, "Na–Cd": 3.86, "Bi–Cd": 3.86}, "lowest_mixture_of_other_formulas": [{"formula": "CdF2", "space_group": "Fm-3m", "share_of_atoms": 0.5, "formation_energy_eV_per_atom": -2.495, "structure_is_from": "the Materials Project"}, {"formula": "NaBiF4", "space_group": "P3", "share_of_atoms": 0.5, "formation_energy_eV_per_atom": -2.763, "structure_is_from": "our own calculations"}], "energy_above_that_mixture_meV_per_atom": 4}, "notes_on_the_results": {"notes": ["Through its 8 F, Na shares edges with 4 Bi and 8 Cd. Through its 8 F, Bi shares edges with 4 Na and 8 Cd. Through its 8 F, Cd shares edges with 4 Na, 4 Bi and 4 Cd.", "No moments survive from a start with parallel spins.", "The band gap is indirect, from the zone-boundary point k = (0.5, 0.5, 0.5) to the zone-boundary point k = (0, 0, 1). The least direct gap lies at the zone-boundary point k = (0, 0, 1). Here k is in the reciprocal axes of the conventional cell."]}, "run_times": {"relaxation_and_ground_state": ["r²SCAN single point, 3 runs (12 atoms): from 8 s (36 k-points) to 12 s (75 k-points, spin-polarised) on 4 vCPUs, summing to 30 s.", "r²SCAN relaxation (12 atoms, 75 k-points, 5 steps): 10 s on 4 vCPUs (AMD EPYC).", "r²SCAN single point with band energies, 2 runs (12 atoms, 75 k-points): 9 s (bands at 21 k-points) and 12 s (bands at 63 k-points) on 4 vCPUs (AMD EPYC).", "r²SCAN+SOC single point with band energies (12 atoms, 36 k-points, bands at 9 k-points): 13 s on 4 vCPUs (AMD EPYC).", "r²SCAN+SOC single point with band energies (12 atoms, 36 k-points, with a search for the band edges over many further k-points): 8 s on 16 vCPUs (AMD EPYC).", "Together these used 7.1 vCPU-minutes."]}}